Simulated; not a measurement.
{"material": "amorphous In₀.₈Si₀.₂O₁.₆ on Si", "family": "amorphous insulators on silicon, germanium and other cubic channels", "design": {"channel": "Si", "host": "In", "guest": "Si", "share": 0.2, "nitrogen": 0}, "what": "one periodic stack of amorphous In₀.₈Si₀.₂O₁.₆ and Si(001), with two interfaces", "formula": "In40O96Si98", "method": "A stack is periodic, with two abrupt interfaces on Si(001), and has no native oxide, interlayer, hydrogen or fixed charge. The insulator has just enough extra anions to take the electrons of the faces' cut bonds. The insulator was melted and quenched between the faces by the learned potential PET-MAD, with every mass set to 25 u, under restraints that keep the channel whole, its back bonds free of anions, the anions apart and the film unpolarised. Then r²SCAN relaxed it for up to about eight steps at one k-point, with the channel's inner planes held, and lined up the two sides by the potentials at their atoms. The insulator's edges are medians over 6 cells of the glass alone, which PET-MAD quenched and r²SCAN relaxed. They are from PBE0 with 1/ε∞ of exact exchange, in one snapshot of PET-MAD's zero-point and 300 K vibrations. The channel's edges are HSE06's at r²SCAN's lattice, with the valence edge raised as spin–orbit coupling raises r²SCAN's. The code is our DFT code, but for the channel's lattice and spin–orbit shift and the glass's ε∞, which are VASP's.", "check_against_measurements": {"summary": "This method failed its check, against internal photoemission from one group on 12 channels and photoemission from seven groups on silicon. Between channels, a change in the insulator's conduction edge over the channel's valence edge was 0.68 eV off (root mean square), where 0.5 was allowed and predicting no change gives 0.70. A change of insulator was 0.69 eV off for electrons, against 0.64, and 0.87 for holes, against 0.92. Without silica, both were about twice as far off as predicting no change. Against internal photoemission, the conduction edges of insulators other than silica lay 0.5 eV too low on silicon, on average, and 0.5 eV too high on germanium. Barriers for holes were 0.7 eV too high on average, and Al₂O₃'s and HfO₂'s on silicon 0.9 to 2.3 eV too high. Nine of the alloy channels weren't compared, SiGe among them. The channel's gap, which the barrier for electrons subtracts, is unchecked, as are the density, the permittivity and the bonds.", "properties": {}}, "caveats": ["The potential feels no long-range field, and it sets where the ions near the interface end up, and so the interface's dipole. Melting eight pairs again in r²SCAN moved their mean barriers by up to 0.7 eV, and the standard errors leave that out.", "A stack has a gap if r²SCAN gives it over 0.3 eV at its one k-point. The others are averaged in, and the mean is unsound if they are the majority.", "By our own rule, a cell is partly crystallised if its cations' strongest Bragg peak is over half a perfect crystal's. Glassy ones have 0.15 to 0.4 of it, and some lie between.", "The hybrid's gaps of these glasses can miss those of real films by about 2 eV either way. Silica's is 9.9 eV against a measured 8.9 (Afanas'ev and Stesmans, 2000)."], "this_stack": {"electron_barrier_ev": null, "hole_barrier_ev": null, "r2scan_gap_at_one_k_point_ev": 0.042}, "mean_of_all_stacks": {"electron_barrier_ev": null, "hole_barrier_ev": null, "percent_with_a_gap": 20.0}, "partly_crystallised": false, "strongest_bragg_peak_of_the_cations": 0.169, "mean_atom_of_the_channel_faces": {"bonds_to_insulator_anions": 2.062, "bonds_to_insulator_cations": 0.0, "bonds_along_the_face": 0.0, "share_with_under_four_bonds": 0.0}, "largest_force_left_ev_angstrom": 0.109, "quench_ps": 14.7, "structure_from_learned_potential": {"lattice_angstrom": [[10.88, 0.0, 0.0], [0.0, 10.88, 0.0], [0.0, 0.0, 33.316]], "sites_fractional": [["Si", 0.9584, 0.9647, 0.4081], ["Si", 0.2336, 0.2398, 0.4066], ["Si", 0.9788, 0.4866, 0.4108], ["Si", 0.2666, 0.7664, 0.4056], ["Si", 0.4763, 0.9749, 0.411], ["Si", 0.7647, 0.2857, 0.4156], ["Si", 0.5228, 0.5327, 0.4051], ["Si", 0.7417, 0.7423, 0.4116], ["Si", 0.1154, 0.3742, 0.3674], ["Si", 0.3756, 0.1257, 0.3686], ["Si", 0.1154, 0.8737, 0.3684], ["Si", 0.3687, 0.621, 0.3653], ["Si", 0.6258, 0.3771, 0.3687], ["Si", 0.8652, 0.1301, 0.3727], ["Si", 0.6247, 0.8744, 0.3689], ["Si", 0.8688, 0.6221, 0.3679], ["Si", 0.9938, 0.2452, 0.3279], ["Si", 0.2478, 0.9991, 0.3279], ["Si", 0.9966, 0.7451, 0.3272], ["Si", 0.2437, 0.4949, 0.3265], ["Si", 0.5007, 0.2499, 0.3279], ["Si", 0.7471, 0.0028, 0.3285], ["Si", 0.4988, 0.7509, 0.3268], ["Si", 0.7488, 0.4983, 0.3263], ["Si", 0.125, 0.125, 0.2857], ["Si", 0.375, 0.375, 0.2857], ["Si", 0.125, 0.625, 0.2857], ["Si", 0.375, 0.875, 0.2857], ["Si", 0.625, 0.125, 0.2857], ["Si", 0.875, 0.375, 0.2857], ["Si", 0.625, 0.625, 0.2857], ["Si", 0.875, 0.875, 0.2857], ["Si", 0.0, 0.0, 0.2449], ["Si", 0.25, 0.25, 0.2449], ["Si", 0.0, 0.5, 0.2449], ["Si", 0.25, 0.75, 0.2449], ["Si", 0.5, 0.0, 0.2449], ["Si", 0.75, 0.25, 0.2449], ["Si", 0.5, 0.5, 0.2449], ["Si", 0.75, 0.75, 0.2449], ["Si", 0.125, 0.375, 0.2041], ["Si", 0.375, 0.125, 0.2041], ["Si", 0.125, 0.875, 0.2041], ["Si", 0.375, 0.625, 0.2041], ["Si", 0.625, 0.375, 0.2041], ["Si", 0.875, 0.125, 0.2041], ["Si", 0.625, 0.875, 0.2041], ["Si", 0.875, 0.625, 0.2041], ["Si", 0.0, 0.25, 0.1633], ["Si", 0.25, 0.0, 0.1633], ["Si", 0.0, 0.75, 0.1633], ["Si", 0.25, 0.5, 0.1633], ["Si", 0.5, 0.25, 0.1633], ["Si", 0.75, 0.0, 0.1633], ["Si", 0.5, 0.75, 0.1633], ["Si", 0.75, 0.5, 0.1633], ["Si", 0.125, 0.125, 0.1225], ["Si", 0.375, 0.375, 0.1225], ["Si", 0.125, 0.625, 0.1225], ["Si", 0.375, 0.875, 0.1225], ["Si", 0.625, 0.125, 0.1225], ["Si", 0.875, 0.375, 0.1225], ["Si", 0.625, 0.625, 0.1225], ["Si", 0.875, 0.875, 0.1225], ["Si", 0.0007, 0.9977, 0.08], ["Si", 0.2538, 0.2463, 0.0807], ["Si", 0.9955, 0.4992, 0.0811], ["Si", 0.2483, 0.7547, 0.082], ["Si", 0.5006, 0.996, 0.0802], ["Si", 0.7544, 0.2481, 0.0809], ["Si", 0.4982, 0.499, 0.0828], ["Si", 0.7523, 0.7471, 0.0792], ["Si", 0.1205, 0.37, 0.0425], ["Si", 0.3732, 0.1157, 0.0381], ["Si", 0.123, 0.8693, 0.0381], ["Si", 0.3755, 0.629, 0.0438], ["Si", 0.6188, 0.3694, 0.0432], ["Si", 0.8797, 0.1242, 0.038], ["Si", 0.6232, 0.8689, 0.0379], ["Si", 0.8724, 0.6159, 0.0363], ["Si", 0.0312, 0.2271, 0.9959], ["Si", 0.2335, 0.0055, 0.9941], ["Si", 0.0208, 0.7213, 0.9952], ["Si", 0.2285, 0.52, 0.0072], ["Si", 0.5201, 0.2257, 0.9992], ["Si", 0.7311, 0.0166, 0.9987], ["Si", 0.5152, 0.7187, 0.9969], ["Si", 0.7181, 0.5021, 0.9979], ["O", 0.4692, 0.4735, 0.9109], ["O", 0.0043, 0.2773, 0.952], ["O", 0.4893, 0.2773, 0.9559], ["In", 0.9075, 0.9143, 0.9189], ["In", 0.3906, 0.4841, 0.7003], ["O", 0.2627, 0.7457, 0.4551], ["O", 0.8258, 0.3858, 0.6566], ["O", 0.2541, 0.5156, 0.5818], ["O", 0.1423, 0.1648, 0.6745], ["In", 0.6312, 0.3281, 0.7575], ["O", 0.877, 0.3829, 0.426], ["O", 0.6227, 0.638, 0.411], ["O", 0.1809, 0.287, 0.6043], ["O", 0.452, 0.7502, 0.9553], ["O", 0.0983, 0.8189, 0.8539], ["O", 0.2734, 0.478, 0.4997], ["O", 0.7714, 0.4348, 0.8692], ["In", 0.9502, 0.51, 0.78], ["In", 0.6677, 0.4918, 0.6788], ["O", 0.022, 0.7466, 0.5191], ["In", 0.9491, 0.5174, 0.6811], ["In", 0.4957, 0.2392, 0.6461], ["O", 0.2733, 0.6341, 0.6876], ["O", 0.5529, 0.4409, 0.8031], ["O", 0.9578, 0.8836, 0.6063], ["O", 0.7055, 0.8548, 0.7186], ["In", 0.1098, 0.0913, 0.4865], ["O", 0.5333, 0.0062, 0.8577], ["Si", 0.3736, 0.4087, 0.4716], ["In", 0.1012, 0.2014, 0.9032], ["In", 0.7802, 0.3175, 0.5943], ["In", 0.625, 0.3532, 0.9163], ["O", 0.2773, 0.9515, 0.9524], ["Si", 0.187, 0.2906, 0.6541], ["O", 0.1371, 0.1209, 0.9896], ["In", 0.7087, 0.0772, 0.8537], ["Si", 0.8673, 0.3242, 0.8571], ["O", 0.2518, 0.3306, 0.9052], ["O", 0.8452, 0.3189, 0.807], ["O", 0.3676, 0.8749, 0.4037], ["O", 0.4585, 0.0482, 0.6421], ["O", 0.8194, 0.9074, 0.8631], ["O", 0.8573, 0.8563, 0.4074], ["In", 0.7233, 0.6803, 0.7422], ["Si", 0.3264, 0.6468, 0.5758], ["In", 0.0994, 0.8809, 0.5574], ["O", 0.3126, 0.3229, 0.4381], ["In", 0.67, 0.5693, 0.8329], ["O", 0.2584, 0.563, 0.9037], ["O", 0.9849, 0.0386, 0.5373], ["O", 0.9625, 0.1094, 0.7758], ["O", 0.427, 0.2222, 0.5831], ["In", 0.0732, 0.478, 0.6007], ["O", 0.1289, 0.6172, 0.9884], ["O", 0.0134, 0.6048, 0.73], ["In", 0.0438, 0.1973, 0.5693], ["In", 0.824, 0.1913, 0.6742], ["O", 0.0917, 0.5665, 0.8189], ["O", 0.1716, 0.8446, 0.675], ["O", 0.6792, 0.1995, 0.6341], ["In", 0.6284, 0.276, 0.5128], ["Si", 0.9104, 0.2442, 0.7683], ["O", 0.3455, 0.4462, 0.7577], ["O", 0.7721, 0.9725, 0.9553], ["O", 0.7946, 0.234, 0.7363], ["O", 0.485, 0.9792, 0.4597], ["O", 0.5954, 0.6982, 0.8703], ["O", 0.5814, 0.7092, 0.7876], ["O", 0.7446, 0.4274, 0.9576], ["In", 0.1922, 0.1859, 0.7538], ["In", 0.9319, 0.8074, 0.8249], ["O", 0.9077, 0.0248, 0.6882], ["O", 0.0174, 0.3415, 0.8641], ["O", 0.7611, 0.4871, 0.7429], ["O", 0.6964, 0.892, 0.621], ["O", 0.4565, 0.9033, 0.5513], ["In", 0.4478, 0.76, 0.7429], ["O", 0.6893, 0.6505, 0.5899], ["O", 0.1664, 0.2371, 0.5234], ["O", 0.9502, 0.3718, 0.5696], ["In", 0.1533, 0.6306, 0.4912], ["O", 0.539, 0.6111, 0.7113], ["O", 0.2244, 0.969, 0.5156], ["O", 0.8419, 0.1915, 0.8765], ["O", 0.6217, 0.6149, 0.9894], ["O", 0.6513, 0.4277, 0.5572], ["O", 0.7504, 0.7394, 0.4609], ["O", 0.9866, 0.6204, 0.6274], ["In", 0.8761, 0.8384, 0.4904], ["O", 0.0145, 0.3419, 0.7542], ["O", 0.6291, 0.1242, 0.9936], ["Si", 0.5734, 0.0501, 0.7645], ["In", 0.1841, 0.4442, 0.8554], ["In", 0.5276, 0.8402, 0.8314], ["In", 0.0607, 0.0032, 0.6493], ["In", 0.2263, 0.7113, 0.8237], ["O", 0.5989, 0.0774, 0.7171], ["O", 0.3165, 0.7355, 0.6155], ["O", 0.268, 0.7685, 0.7657], ["O", 0.7623, 0.8842, 0.5385], ["O", 0.471, 0.611, 0.5659], ["O", 0.8284, 0.6486, 0.8043], ["O", 0.5536, 0.4731, 0.6274], ["O", 0.333, 0.3398, 0.8271], ["Si", 0.2976, 0.7616, 0.6638], ["In", 0.8205, 0.0198, 0.5784], ["O", 0.9217, 0.1448, 0.6159], ["O", 0.7402, 0.1815, 0.5506], ["O", 0.9689, 0.8406, 0.764], ["O", 0.0569, 0.02, 0.9096], ["O", 0.9796, 0.9736, 0.4575], ["Si", 0.5913, 0.5355, 0.5851], ["In", 0.3686, 0.8708, 0.4946], ["O", 0.9729, 0.7728, 0.9534], ["O", 0.5501, 0.3515, 0.7001], ["O", 0.5915, 0.2365, 0.87], ["O", 0.267, 0.7232, 0.5388], ["O", 0.2539, 0.1082, 0.8675], ["O", 0.1825, 0.0043, 0.5987], ["In", 0.4313, 0.6674, 0.9005], ["In", 0.6122, 0.8157, 0.5681], ["In", 0.4235, 0.1743, 0.8493], ["O", 0.3506, 0.8084, 0.8635], ["O", 0.6947, 0.2477, 0.4562], ["In", 0.8374, 0.7447, 0.6268], ["O", 0.5274, 0.1808, 0.7847], ["O", 0.362, 0.5738, 0.8275], ["O", 0.7055, 0.02, 0.7891], ["O", 0.308, 0.4499, 0.9732], ["In", 0.1144, 0.7612, 0.7301], ["O", 0.1444, 0.1443, 0.4291], ["In", 0.8442, 0.9765, 0.745], ["In", 0.3054, 0.3355, 0.5526], ["Si", 0.3274, 0.443, 0.9254], ["O", 0.4719, 0.4986, 0.4505], ["In", 0.3676, 0.0378, 0.5878], ["O", 0.3277, 0.329, 0.6665], ["In", 0.2224, 0.9347, 0.8914], ["Si", 0.4003, 0.452, 0.8021], ["O", 0.446, 0.3237, 0.5048], ["O", 0.0991, 0.4098, 0.6619], ["In", 0.5864, 0.9396, 0.6732], ["O", 0.4781, 0.9363, 0.7729], ["O", 0.4201, 0.8278, 0.6828], ["O", 0.0461, 0.556, 0.4469], ["O", 0.7899, 0.6426, 0.6779]]}, "structure_after_r2scan": {"lattice_angstrom": [[10.88, 0.0, 0.0], [0.0, 10.88, 0.0], [0.0, 0.0, 33.316]], "sites_fractional": [["Si", 0.9642, 0.969, 0.4082], ["Si", 0.2424, 0.2472, 0.4069], ["Si", 0.9851, 0.4903, 0.4112], ["Si", 0.2722, 0.7703, 0.4059], ["Si", 0.4814, 0.9766, 0.4106], ["Si", 0.7709, 0.2887, 0.4152], ["Si", 0.5306, 0.5379, 0.4053], ["Si", 0.7511, 0.7455, 0.4124], ["Si", 0.1205, 0.3782, 0.3671], ["Si", 0.3808, 0.1292, 0.3681], ["Si", 0.1198, 0.8763, 0.3686], ["Si", 0.3731, 0.623, 0.366], ["Si", 0.63, 0.3796, 0.3692], ["Si", 0.8705, 0.1337, 0.3729], ["Si", 0.6286, 0.8782, 0.3676], ["Si", 0.876, 0.6242, 0.3669], ["Si", 0.9972, 0.2486, 0.3281], ["Si", 0.2509, 0.0016, 0.3282], ["Si", 0.0007, 0.7493, 0.3271], ["Si", 0.2479, 0.4984, 0.3265], ["Si", 0.5047, 0.2536, 0.3278], ["Si", 0.7519, 0.0065, 0.3285], ["Si", 0.5011, 0.7525, 0.3271], ["Si", 0.7515, 0.5006, 0.3267], ["Si", 0.125, 0.125, 0.2857], ["Si", 0.375, 0.375, 0.2857], ["Si", 0.125, 0.625, 0.2857], ["Si", 0.375, 0.875, 0.2857], ["Si", 0.625, 0.125, 0.2857], ["Si", 0.875, 0.375, 0.2857], ["Si", 0.625, 0.625, 0.2857], ["Si", 0.875, 0.875, 0.2857], ["Si", 0.0, 0.0, 0.2449], ["Si", 0.25, 0.25, 0.2449], ["Si", 0.0, 0.5, 0.2449], ["Si", 0.25, 0.75, 0.2449], ["Si", 0.5, 0.0, 0.2449], ["Si", 0.75, 0.25, 0.2449], ["Si", 0.5, 0.5, 0.2449], ["Si", 0.75, 0.75, 0.2449], ["Si", 0.125, 0.375, 0.2041], ["Si", 0.375, 0.125, 0.2041], ["Si", 0.125, 0.875, 0.2041], ["Si", 0.375, 0.625, 0.2041], ["Si", 0.625, 0.375, 0.2041], ["Si", 0.875, 0.125, 0.2041], ["Si", 0.625, 0.875, 0.2041], ["Si", 0.875, 0.625, 0.2041], ["Si", 0.0, 0.25, 0.1633], ["Si", 0.25, 0.0, 0.1633], ["Si", 0.0, 0.75, 0.1633], ["Si", 0.25, 0.5, 0.1633], ["Si", 0.5, 0.25, 0.1633], ["Si", 0.75, 0.0, 0.1633], ["Si", 0.5, 0.75, 0.1633], ["Si", 0.75, 0.5, 0.1633], ["Si", 0.125, 0.125, 0.1225], ["Si", 0.375, 0.375, 0.1225], ["Si", 0.125, 0.625, 0.1225], ["Si", 0.375, 0.875, 0.1225], ["Si", 0.625, 0.125, 0.1225], ["Si", 0.875, 0.375, 0.1225], ["Si", 0.625, 0.625, 0.1225], ["Si", 0.875, 0.875, 0.1225], ["Si", 0.0006, 0.998, 0.0801], ["Si", 0.254, 0.2461, 0.0811], ["Si", 0.9966, 0.4986, 0.0813], ["Si", 0.2486, 0.7547, 0.0822], ["Si", 0.501, 0.9961, 0.0803], ["Si", 0.7538, 0.2485, 0.0811], ["Si", 0.4985, 0.499, 0.0831], ["Si", 0.7531, 0.747, 0.0794], ["Si", 0.1225, 0.3705, 0.0429], ["Si", 0.3736, 0.117, 0.0387], ["Si", 0.1234, 0.8701, 0.0386], ["Si", 0.3767, 0.6295, 0.0444], ["Si", 0.6188, 0.3703, 0.0435], ["Si", 0.8796, 0.1256, 0.0385], ["Si", 0.6245, 0.8696, 0.0384], ["Si", 0.8737, 0.6164, 0.037], ["Si", 0.0312, 0.2284, 0.9974], ["Si", 0.2337, 0.0073, 0.9957], ["Si", 0.0229, 0.7213, 0.9967], ["Si", 0.2303, 0.5214, 0.0081], ["Si", 0.5197, 0.2271, 0.0002], ["Si", 0.7308, 0.0188, 0.9995], ["Si", 0.5167, 0.7201, 0.9985], ["Si", 0.7197, 0.5046, 0.9994], ["O", 0.4727, 0.4756, 0.9118], ["O", 0.0037, 0.2785, 0.9532], ["O", 0.4891, 0.278, 0.9564], ["In", 0.9088, 0.9156, 0.9217], ["In", 0.3973, 0.4902, 0.7011], ["O", 0.2693, 0.7522, 0.4552], ["O", 0.8372, 0.3954, 0.658], ["O", 0.2676, 0.5239, 0.5821], ["O", 0.1499, 0.1763, 0.6746], ["In", 0.6353, 0.332, 0.7582], ["O", 0.8819, 0.3881, 0.4252], ["O", 0.6322, 0.6433, 0.4098], ["O", 0.1889, 0.2946, 0.6037], ["O", 0.4522, 0.7538, 0.957], ["O", 0.1025, 0.8215, 0.8542], ["O", 0.2846, 0.486, 0.4993], ["O", 0.777, 0.4391, 0.8698], ["In", 0.9572, 0.5186, 0.7807], ["In", 0.6783, 0.5, 0.6804], ["O", 0.0333, 0.7569, 0.5191], ["In", 0.9612, 0.5282, 0.6814], ["In", 0.5063, 0.2476, 0.6464], ["O", 0.2816, 0.6409, 0.6883], ["O", 0.5597, 0.4447, 0.8041], ["O", 0.9665, 0.8943, 0.6063], ["O", 0.7144, 0.8623, 0.7192], ["In", 0.1173, 0.0996, 0.4868], ["O", 0.5362, 0.0107, 0.8577], ["Si", 0.3847, 0.4159, 0.4714], ["In", 0.103, 0.2023, 0.9058], ["In", 0.7868, 0.3326, 0.5951], ["In", 0.628, 0.356, 0.919], ["O", 0.2776, 0.9546, 0.9535], ["Si", 0.1961, 0.3005, 0.6534], ["O", 0.1359, 0.1214, 0.9904], ["In", 0.7114, 0.0808, 0.8561], ["Si", 0.872, 0.3282, 0.8581], ["O", 0.2569, 0.3294, 0.9064], ["O", 0.8517, 0.3228, 0.8079], ["O", 0.3735, 0.8778, 0.4016], ["O", 0.4692, 0.0579, 0.6431], ["O", 0.8221, 0.9131, 0.865], ["O", 0.8595, 0.8627, 0.4071], ["In", 0.7298, 0.6881, 0.7436], ["Si", 0.3384, 0.6558, 0.5763], ["In", 0.109, 0.8925, 0.5577], ["O", 0.3237, 0.334, 0.4366], ["In", 0.6764, 0.5733, 0.8343], ["O", 0.2622, 0.5624, 0.9038], ["O", 0.996, 0.0516, 0.5379], ["O", 0.9725, 0.1188, 0.7747], ["O", 0.4381, 0.2309, 0.5834], ["In", 0.085, 0.4934, 0.6006], ["O", 0.1314, 0.6181, 0.9889], ["O", 0.0215, 0.6146, 0.7311], ["In", 0.0461, 0.2168, 0.5679], ["In", 0.8367, 0.2009, 0.6741], ["O", 0.1011, 0.5656, 0.8192], ["O", 0.1798, 0.8516, 0.676], ["O", 0.6902, 0.2105, 0.6345], ["In", 0.639, 0.2828, 0.5129], ["Si", 0.9161, 0.2532, 0.7686], ["O", 0.3549, 0.448, 0.7583], ["O", 0.7692, 0.977, 0.9554], ["O", 0.801, 0.2409, 0.7367], ["O", 0.4918, 0.9813, 0.459], ["O", 0.5982, 0.7008, 0.8714], ["O", 0.5875, 0.7143, 0.7885], ["O", 0.7492, 0.4305, 0.9589], ["In", 0.1912, 0.1826, 0.7558], ["In", 0.9347, 0.8162, 0.8265], ["O", 0.9189, 0.0338, 0.6889], ["O", 0.022, 0.343, 0.8653], ["O", 0.7658, 0.4942, 0.7446], ["O", 0.7055, 0.9022, 0.6214], ["O", 0.4684, 0.9146, 0.5512], ["In", 0.4526, 0.7654, 0.7439], ["O", 0.7049, 0.6608, 0.5889], ["O", 0.1726, 0.2495, 0.5226], ["O", 0.9566, 0.3897, 0.5708], ["In", 0.1607, 0.6362, 0.4916], ["O", 0.5452, 0.6186, 0.7117], ["O", 0.233, 0.978, 0.5153], ["O", 0.8456, 0.1954, 0.8772], ["O", 0.6221, 0.6157, 0.99], ["O", 0.6619, 0.4395, 0.5555], ["O", 0.7622, 0.7387, 0.4613], ["O", 0.9975, 0.6336, 0.6284], ["In", 0.8844, 0.8443, 0.4907], ["O", 0.0201, 0.3506, 0.7544], ["O", 0.6285, 0.1259, 0.9943], ["Si", 0.5807, 0.0551, 0.766], ["In", 0.1887, 0.4428, 0.8567], ["In", 0.5294, 0.8424, 0.8331], ["In", 0.0717, 0.0129, 0.6491], ["In", 0.231, 0.7127, 0.8254], ["O", 0.6066, 0.0833, 0.7186], ["O", 0.3252, 0.7432, 0.6162], ["O", 0.2738, 0.7719, 0.7673], ["O", 0.7714, 0.8992, 0.5374], ["O", 0.484, 0.6226, 0.5671], ["O", 0.8354, 0.6554, 0.8058], ["O", 0.574, 0.4806, 0.6267], ["O", 0.3393, 0.3439, 0.8281], ["Si", 0.3053, 0.7689, 0.6646], ["In", 0.831, 0.0306, 0.5789], ["O", 0.9345, 0.1553, 0.6164], ["O", 0.7552, 0.1946, 0.5511], ["O", 0.9753, 0.8511, 0.7658], ["O", 0.0569, 0.0207, 0.9097], ["O", 0.9867, 0.9801, 0.4573], ["Si", 0.6062, 0.5469, 0.5846], ["In", 0.3765, 0.8764, 0.4959], ["O", 0.9738, 0.7722, 0.9547], ["O", 0.5584, 0.3594, 0.7004], ["O", 0.5945, 0.2403, 0.8722], ["O", 0.2804, 0.7302, 0.5386], ["O", 0.2556, 0.1097, 0.8685], ["O", 0.1988, 0.0037, 0.6004], ["In", 0.4355, 0.6695, 0.9027], ["In", 0.6245, 0.827, 0.5679], ["In", 0.4255, 0.1785, 0.8528], ["O", 0.3542, 0.8104, 0.8652], ["O", 0.7035, 0.2504, 0.4563], ["In", 0.8467, 0.7556, 0.6281], ["O", 0.5335, 0.1853, 0.7858], ["O", 0.3701, 0.5791, 0.8275], ["O", 0.7138, 0.0272, 0.7902], ["O", 0.311, 0.4527, 0.9739], ["In", 0.1204, 0.773, 0.7315], ["O", 0.153, 0.1526, 0.4296], ["In", 0.8509, 0.985, 0.7452], ["In", 0.3154, 0.3415, 0.5522], ["Si", 0.3313, 0.4433, 0.9264], ["O", 0.4846, 0.5059, 0.451], ["In", 0.3802, 0.0455, 0.5885], ["O", 0.3372, 0.3386, 0.6654], ["In", 0.2239, 0.9365, 0.8931], ["Si", 0.4072, 0.4558, 0.8031], ["O", 0.4553, 0.328, 0.5041], ["O", 0.1105, 0.4212, 0.6613], ["In", 0.5946, 0.9471, 0.6741], ["O", 0.4864, 0.9402, 0.7737], ["O", 0.4276, 0.8351, 0.6837], ["O", 0.0525, 0.5611, 0.4469], ["O", 0.7999, 0.6517, 0.6793]]}, "definitions": "The barrier for holes is the channel's valence edge less the insulator's, and that for electrons is the insulator's conduction edge less the channel's. By our own rule, the glass's valence edge passes over one filled level for every 20 anions, which in oxides usually puts it 0.2 to 0.7 eV under the highest, and with nitrogen can put it further. Its conduction edge passes over up to as many empty levels that are spread over fewer than ten atoms.", "notes_on_the_results": {"why_null": "Most of this design's stacks have no gap, so charge can cross their interfaces and pin the line-up. The mean barriers are left null, as are those of each stack with no gap."}, "run_times": ["r²SCAN and HSE06 on the channel's crystal in our DFT code (8 atoms): 26 s on 16 vCPUs (Intel Xeon).", "melt, quench and vibrations of the glass with PET-MAD, 6 runs (117 atoms): 1,659 to 2,165 s each on 4 vCPUs (AMD EPYC).", "r²SCAN relaxation of the glass in our DFT code, 6 runs (117 atoms): 215 to 881 s each on 16 vCPUs (AMD EPYC, Intel Xeon).", "levels of the glass in our DFT code, once with HSE06 and twice with dielectric-dependent PBE0, 6 runs (117 atoms): 331 to 595 s each on 16 vCPUs (AMD EPYC, Intel Xeon).", "melt and quench of the insulator on the channel with PET-MAD, 10 runs (234 atoms): 634 to 1,646 s each on 16 vCPUs (Intel Xeon).", "r²SCAN relaxation of the stack in our DFT code, 10 runs (234 atoms): 131 to 443 s each on 16 vCPUs (AMD EPYC, Intel Xeon)."]}